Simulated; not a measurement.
{"formula": "TaFeRh2", "space_group": "P4/mmm", "property": "magnetocrystalline anisotropy and orbital moments", "method": {"name": "r²SCAN with spin–orbit coupling, in the projected form, by second variation, summed by tetrahedra", "program": "dft", "known_error": "On 20 ferromagnetic metals in our tests, given their measured structures and orders, it had the measured easy direction for 16 and the anisotropy constant within a factor of two for 10, but another order can reverse its sign. r²SCAN has no unique form for spins that can tilt. On 60 random magnets with small cells, in the DFT code but with smearing, older PAW data and coarser k-meshes, the spin–orbit part in its multicollinear form, which we trust less, differed from the projected form's by a median of 21%, and had the other sign for 6. In the projected form, second variation came within 10% of self-consistent runs for 56 of the 58 of those that had both."}, "notes": ["With so heavy an element, second variation can be a third off a self-consistent result.", "The anisotropy is for 0 K, and includes the dipolar energy. We haven't tested the orbital moments against measurements.", "The remaining notes are on the crystal's structure and ground state.", "r²SCAN puts the magnetic metals Cr, Fe and Co too low in energy beside many of their compounds, so one that has been made can seem unstable, most of all where that element is among its competing phases.", "r²SCAN can give a metal moments that are too large, or that the real one lacks, and can choose the wrong order."], "structure": {"cell": {"a": 3.934, "c": 3.672}, "sites": [["Ta", "1a", 0, 0, 0], ["Fe", "1c", 0.5, 0.5, 0], ["Rh", "2e", 0, 0.5, 0.5]], "relaxed_in": "r²SCAN", "starting_structure": "a calculated one from the Alexandria database"}, "values": {"anisotropy_constant_MJ_per_m3": -0.8, "anisotropy_energy_meV_per_magnetic_atom": -0.29, "easy_plane_at_right_angles_to": "c", "direction_is_clear_of_the_k_point_error": true, "field_that_turns_it_out_of_the_plane_T": 3.6, "spin_magnetisation_T": 0.56, "orbital_moments_μB": {"spins along c": {"Ta": -0.026, "Fe": 0.066, "Rh": 0.008}, "spins along a": {"Ta": -0.023, "Fe": 0.05, "Rh": 0.011}}}, "ground_state": {"method": "r²SCAN", "program": "dft", "energy_above_hull_meV_per_atom": 16, "magnetic_order": "ferromagnetic"}, "notes_on_the_results": {"notes": ["Spin–orbit coupling is added to the collinear state by second variation. In r²SCAN the spin moments within atomic spheres are Ta −0.29, Fe 2.87, Rh 0.20 μB.", "The spins lie in the plane at right angles to c. Along c they cost 0.285 meV per magnetic atom more, so K = −0.80 MJ/m³, to within about 0.12 from the k-points and how they are summed.", "In meV per magnetic atom, the energy along a less that along c is made of −0.281 from spin–orbit coupling in second variation with smearing, −0.029 from removing the smearing and +0.025 from the dipolar fields between the atoms (without a sample's shape). Half the change in each element's spin–orbit energy is Ta −0.179, Fe +0.159, Rh +0.006. That splits what two elements cause together equally between them, and would add up to the first part if second order were exact. Here the shares add up to −0.014, which is far from it, so they are at best a rough guide to which element causes the anisotropy.", "Orbital moments are means over a site's atoms, projected on orthogonalised (Löwdin) atomic orbitals, in second variation, and positive where parallel to the atom's spin.", "As a magnet it has no easy axis, and so no magnetic hardness.", "The dipolar part is summed over the spin density of the run without spin–orbit coupling. It leaves out each atom's field on itself, taking an atom to be all the points that lie nearest to it. With touching spheres as the atoms, it would be +0.027 meV per magnetic atom, in place of +0.025.", "In its projected form, r²SCAN sees the spin density only along the direction that is being tested, so a tilt of the spins away from that direction has no exchange field.", "By the DFT code's own check, second variation's spin–orbit part may be off even in sign, through terms of higher order in the coupling or too coarse a k-mesh.", "The finest k-mesh has 18,522 points. The directions' energies are summed on it by tetrahedra, which have no smearing but converge more slowly with the k-mesh. The density, the spin and orbital moments and the elements' shares have a Gaussian smearing of 0.1 eV. The PAW data and the cutoff, of 561 eV, are the defaults of the DFT code."]}, "run_times": {"this_property": ["r²SCAN single point (4 atoms, 686 k-points, spin-polarised): 16 s on 4 vCPUs (Intel Xeon).", "NumPy and SciPy, dipolar sum over the spin density: 2 s on 4 vCPUs (Intel Xeon).", "r²SCAN single point with force-theorem magnetic anisotropy, continued from the converged state, 2 runs (4 atoms, 686 k-points, spin-polarised): 1.9 min (5,488-point k-mesh for the non-self-consistent bands) and 3.6 min (18,522-point k-mesh for the non-self-consistent bands) on 4 vCPUs (Intel Xeon).", "Together these used 23 vCPU-minutes."]}}